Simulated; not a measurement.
{"formula": "Mg3Ag12Zn", "space_group": "P4/mmm", "property": "Bader charges", "method": {"name": "r²SCAN, with Bader's analysis of the density", "program": "our DFT code", "known_error": "In our tests on over 100 crystals, our DFT code's and VASP's mean charges of an element differed by 0.01 e in the median, and by about 0.3 e at most, in perchlorates, where our DFT code's match a calculation with all the electrons."}, "notes": ["Sites are numbered by element in the order of the structure's list, and are given only where an element's atoms differ by 0.05 e or more.", "A Bader charge is not an oxidation state: in a salt it's usually smaller, and in an alloy it also counts how the atoms share the space.", "Our own script averages the atoms' charges, and gives any maximum of the density on a bond between two like atoms of a non-metal or metalloid to those atoms.", "Electrons between the atoms, as in an electride, count as an atom's unless the density has a maximum there."], "structure": {"cell": {"a": 4.103, "c": 16.367}, "sites": [["Mg", "1a", 0, 0, 0], ["Mg", "2g", 0, 0, 0.2528], ["Ag", "1c", 0.5, 0.5, 0], ["Ag", "1d", 0.5, 0.5, 0.5], ["Ag", "2h", 0.5, 0.5, 0.2532], ["Ag", "4i", 0, 0.5, 0.1264], ["Ag", "4i", 0, 0.5, 0.3794], ["Zn", "1b", 0, 0, 0.5]], "relaxed_in": "r²SCAN", "starting_structure": "a calculated one from the Alexandria database"}, "values": {"mean_charges_e": {"Mg": 1.57, "Ag": -0.42, "Zn": 0.31}, "charges_of_unlike_sites_e": {"Ag1": -0.53, "Ag2": -0.1, "Ag3": -0.53, "Ag4": -0.52, "Ag5": -0.31}, "mean_basin_volumes_Å3": {"Mg": 6.2, "Ag": 20.3, "Zn": 14.0}}, "ground_state": {"method": "r²SCAN", "program": "our DFT code", "energy_above_hull_meV_per_atom": 8, "magnetic_order": "none"}, "run_times": {"this_property": ["Our DFT code, r²SCAN single point with Bader charges (16 atoms, 768 k-points): 48 s on 16 vCPUs (Intel Xeon)."]}}